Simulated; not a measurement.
{"formula": "WNi4Ru", "space_group": "F-43m", "property": "magnetic ground state among collinear orders", "method": {"name": "r²SCAN", "program": "dft", "known_error": "On metals of V to Ni other than oxides and halides in our tests, it told rightly whether a magnet has a net moment or is an antiferromagnet in 82 of 96, made strong magnets' net moments 14% too large on average, and gave moments to 13 of 22 that have no magnetic order. Its competing phases and elements may have used any of our builds. Put on one zero, their energies agreed within 0.13 meV per atom in nine of ten, but about one magnetic run in fifty ended in another state."}, "notes": ["The moments are spins alone, and a site's is that within a sphere whose radius is about 0.4 of its atom's shortest bond.", "The values with spin–orbit coupling rest on a further run, with no atom moved and the spins started along c. All the others leave it out.", "The polarisation is averaged over about 0.1 eV.", "Moments that are too large can reverse the polarisation's sign, as they do in iron.", "In our tests r²SCAN made most magnetic metals' net moments too large, a few by over half. A weak moment can be several times too large, and even a large one may not be real.", "The magnetic orders were compared without spin–orbit coupling, which is strong on Ru, and can change which is lowest."], "caution": "Some of these results are doubtful; see the notes after them.", "structure": {"cell": {"a": 6.535}, "sites": [["W", "4a", 0, 0, 0], ["Ni", "16e", 0.6246, 0.6246, 0.6246], ["Ru", "4c", 0.25, 0.25, 0.25]], "relaxed_in": "r²SCAN", "starting_structure": "a calculated one from the Alexandria database"}, "values": {"magnetic_order": "ferromagnetic", "kind_of_order_is_decided_in_this_method": true, "net_moment_μB_per_formula_unit": 1.96, "magnetisation_T": 0.33, "site_moments_μB": {"W": -0.1, "Ni": 0.44, "Ru": 0.53}, "spin_polarisation_at_fermi_level_percent": 15, "with_spin_orbit": {"sizes_of_spin_moments_μB": {"Ni": 0.44, "Ru": 0.52}, "net_spin_moment_μB_per_formula_unit": 1.96}, "without_it_on_the_same_k_points": {"sizes_of_spin_moments_μB": {"Ni": 0.44, "Ru": 0.52}, "net_spin_moment_μB_per_formula_unit": 1.95}, "list_of_orders": [{"order": "parallel spins", "energy_meV_per_magnetic_atom": 0}, {"order": "spins opposed in none of the Ni–Ni pairs at 2.30 Å and half at 2.32 Å (0.3 μB on Ru)", "energy_meV_per_magnetic_atom": 24}, {"order": "spins opposed in none of the Ni–Ni pairs at 2.30 Å and 2/3 at 2.32 Å (no moment on Ru)", "energy_meV_per_magnetic_atom": 31}, {"order": "spins opposed in 2/3 of the Ni–Ni pairs at 2.30 Å and none at 2.32 Å (0.2 μB on Ni and 0.2 μB on Ru)", "energy_meV_per_magnetic_atom": 34}]}, "ground_state": {"method": "r²SCAN", "program": "dft", "energy_above_hull_meV_per_atom": 44}, "notes_on_the_results": {"notes": ["By their coarse meshes of k-points, the list's energies can be several meV off.", "This is the lowest state found from 11 collinear starts. The list's distances and energies, per Ni or Ru atom, are from rougher runs with fewer k-points, on the structure relaxed from parallel spins. With the two compared states relaxed and with the full k-points, the best other state lies 23 meV per Ni or Ru atom higher. The list leaves out the state without moments, which lies at +36."]}}